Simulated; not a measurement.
{"formula": "Nb2CrRh9", "space_group": "P4/mmm", "property": "relaxed structure and formation energy", "method": {"name": "r²SCAN", "program": "dft", "known_error": "On magnetic metals in our tests, it missed measured formation enthalpies by 0.08 eV per atom and volumes by 2% on average. Its competing phases and elements may have used any of our builds. Put on one zero, their energies agreed within 0.13 meV per atom in nine of ten, but about one magnetic run in fifty ended in another state."}, "notes": ["A learned potential took the relaxation's first steps, and DFT finished it. No distortion of lower symmetry was looked for, except any that an order of spins or orbitals brings, so the crystal may be unstable against one.", "The hull is built from a list of measured and predicted phases of these elements, in the same method. Most of those were relaxed by a learned potential and then loosely by DFT, which in a few left the potential's cell as it was.", "In our tests the cohesive energies of 22 transition metals missed by 0.4 eV per atom on average, and a compound carries its elements' errors in proportion.", "The states at the Fermi level are averaged over about 0.1 eV.", "A label such as Rh1 counts that element's sites, in the structure's order.", "The formation energy is relative to bcc Nb, antiferromagnetic bcc Cr and fcc Rh.", "Our list of phases has no other structure of this formula, so none was compared.", "r²SCAN puts the magnetic metals Cr, Fe and Co too low in energy beside many of their compounds, so one that has been made can seem unstable, most of all where that element is among its competing phases. In our tests, the formation energies of CoSb, Co₂P, Zr₂Co, HfCo₂, FeGe, FeSi and Cr₃Si lay about 0.1 to 0.2 eV per atom above measured ones, but those of Pt's alloys with Cr or Fe (CrPt₃, FePt, FePt₃ and Fe₃Pt) lay about as far below.", "r²SCAN can give a metal moments that are too large, or that the real one lacks, and can choose the wrong order."], "caution": "Some of these results are doubtful; see the notes after them.", "values": {"formation_energy_eV_per_atom": -0.415, "energy_above_hull_meV_per_atom": 24, "cohesive_energy_eV_per_atom": 5.86, "band_gap_eV": 0.0, "states_at_fermi_level_per_eV_per_atom": 0.69, "unenhanced_sommerfeld_coefficient_mJ_per_K2_per_mol_of_atoms": 1.62, "density_g_per_cm3": 11.37, "volume_Å3_per_atom": 14.17, "magnetic_order": "antiferromagnetic", "kind_of_order_is_decided_in_this_method": false, "net_moment_μB_per_formula_unit": 0.0, "dimensions_of_bonding": 3, "is_polar": false, "nearest_neighbours_Å": {"Cr–Rh": 2.69, "Rh–Rh": 2.69, "Nb–Rh": 2.72}, "neighbours": {"Nb": "12 Rh (8 at 2.72 and 4 at 2.74 Å) [cuboctahedron]", "Cr": "12 Rh (8 at 2.69 and 4 at 2.72 Å) [cuboctahedron]", "Rh1": "8 Rh at 2.69 Å and 4 Cr at 2.72 Å [cuboctahedron]", "Rh2": "8 Rh (4 at 2.72 and 4 at 2.73 Å) and 4 Nb at 2.74 Å [cuboctahedron]", "Rh3": "4 Nb at 2.72 Å and 8 Rh (4 at 2.73 and 4 at 2.74 Å) [cuboctahedron]", "Rh4": "2 Cr at 2.69 Å, 8 Rh (2 at 2.69, 4 at 2.72 and 2 at 2.74 Å) and 2 Nb at 2.72 Å [cuboctahedron]"}, "shortest_distances_of_other_pairs_Å": {"Nb–Cr": 3.8, "Nb–Nb": 3.84, "Cr–Cr": 3.84}, "lowest_mixture_of_other_formulas": [{"formula": "NbRh3", "space_group": "P6_3/mmc", "share_of_atoms": 0.667, "formation_energy_eV_per_atom": -0.582, "structure_is_from": "the Materials Project"}, {"formula": "CrRh3", "space_group": "Pm-3m", "share_of_atoms": 0.333, "formation_energy_eV_per_atom": -0.155, "structure_is_from": "the Materials Project"}], "energy_above_that_mixture_meV_per_atom": 24}, "structure": {"cell": {"a": 3.843, "c": 11.512}, "sites": [["Nb", "2g", 0, 0, 0.3301], ["Cr", "1a", 0, 0, 0], ["Rh", "1c", 0.5, 0.5, 0], ["Rh", "2e", 0, 0.5, 0.5], ["Rh", "2h", 0.5, 0.5, 0.3321], ["Rh", "4i", 0, 0.5, 0.163]], "relaxed_in": "r²SCAN", "before_relaxation": {"source": "a calculated one from the Alexandria database", "space_group": "P4/mmm", "cell": {"a": 3.874, "c": 11.608}, "sites": [["Nb", "2g", 0, 0, 0.3309], ["Cr", "1a", 0, 0, 0], ["Rh", "1c", 0.5, 0.5, 0], ["Rh", "2e", 0, 0.5, 0.5], ["Rh", "2h", 0.5, 0.5, 0.3308], ["Rh", "4i", 0, 0.5, 0.1608]]}}, "notes_on_the_results": {"notes": ["The magnetic order is undecided, since the lowest states are too close to rank with confidence."]}, "run_times": {"relaxation_and_ground_state": ["The learned potential PET-OMat, first guess at the structure, which DFT may not use (12 atoms): 9 s on 4 vCPUs (AMD EPYC).", "r²SCAN single point, 6 runs (12 atoms): from 11 s (243 k-points, light settings) to 22 s (256 k-points, spin-polarised, light settings) on 4 vCPUs (Intel Xeon), summing to 1.8 min.", "r²SCAN single point, 9 runs (spin-polarised): from 10 s (24 atoms, 100 k-points, light settings) to 95 s (48 atoms, 64 k-points, light settings) on 16 vCPUs, summing to 5.1 min.", "r²SCAN relaxation (12 atoms, 256 k-points, spin-polarised, 5 steps): 29 s on 16 vCPUs (Intel Xeon).", "r²SCAN single point with band energies (24 atoms, 324 k-points, bands at 77 k-points, spin-polarised): 53 s on 16 vCPUs (AMD EPYC).", "Together these used 1.9 vCPU-hours."]}}